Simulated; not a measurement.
{"formula": "Y3Al5O12", "space_group": "Ia-3d", "property": "the electronic and static permittivities, Born charges and optical vibrations at Γ", "method": {"name": "the dielectric response, starting from the crystal as relaxed in B3LYP", "program": "our DFT code", "run_in": "B3LYP", "as_run": ["Our DFT code calculated the response to a field and the vibrations at Γ by perturbation theory in B3LYP, for the relaxed crystal. The force constants come from a coarser k-mesh than usual, and are corrected by the change that r²SCAN shows between the two."], "by_quantity": ["birefringence: B3LYP, of the electrons alone, at long wavelengths; in size", "refractive index: B3LYP, of the electrons alone, at long wavelengths"], "in_general": "Perturbation theory gives the electronic permittivity and, except in most magnets, the Born charges. Where it can't take the ground state's functional, another stands in. Harmonic vibrations give the ions' part. Against measurements, r²SCAN's electronic permittivity was typically 5% off (HSE06's 2%), at worst 31% high or 66% low, and the top frequency 3%. Across 120 crystals, r²SCAN's static permittivity was typically 4% off below 20, and 21% above. Our DFT code gives the electrons' response and force constants. A repeat uses VASP. Our own scripts take slopes where runs give only forces or Berry phases, impose symmetry and sum rules, find the modes, and apply Gonze and Lee's formulas."}, "notes": ["Our DFT code calculated the response to a field and the vibrations at Γ by perturbation theory in B3LYP, for the relaxed crystal. The force constants come from a coarser k-mesh than usual, and are corrected by the change that r²SCAN shows between the two."], "values": {"electronic_permittivity": 3.26, "static_permittivity": 11.6, "refractive_index": 1.807, "birefringence": 0, "lowest_optical_vibration_at_Γ_in_cm⁻¹": 116, "highest_vibration_at_Γ_without_the_longitudinal_shift_in_cm⁻¹": 857, "highest_vibration_at_Γ_with_the_longitudinal_shift_in_cm⁻¹": 857}, "structure": {"cell": {"a": 12.081}, "sites": [["Y", "24c", 0.125, 0, 0.25], ["Al", "16a", 0, 0, 0], ["Al", "24d", 0.375, 0, 0.25], ["O", "96h", 0.0306, 0.0496, 0.6492]], "relaxed_in": "B3LYP", "starting_structure": "a measured one from the Crystallography Open Database"}, "notes_on_the_results": {"notes": ["Electronic permittivity ε∞, with the ions held: 3.26. Well below the gap and above the vibrations, the mean gives a refractive index of 1.807.", "Born charges in e, as means over directions: Y +3.64, Al1 +3.06, Al2 +2.70 (principal values +2.52, +2.52 and +3.05), O −2.09 (principal values −2.27, −2.09 and −1.92).", "Static permittivity, with the ions free and the cell held: 11.6. Of the 8.37 that the ions add to the mean, 2.09 comes from the vibration at 154 cm⁻¹ (kinetic energy 60% Y, 22% O and 18% Al), 1.18 from that at 423 cm⁻¹ (58% O and 42% Al) and 1.07 from that at 439 cm⁻¹ (69% Al and 29% O). The lowest vibration that adds 0.1 or more is at 116 cm⁻¹ (84% Y), and adds 0.19. The polar vibrations' mean frequency, weighted by what each adds and taken over inverse squares, is 234 cm⁻¹.", "Optical vibrations at Γ, without the longitudinal shift, run from 116 to 857 cm⁻¹, and number 237. The lowest one's kinetic energy is 84% Y, and the highest one's 58% O and 42% Al. With the field that a long polar wave brings, the polar vibrations reach 845 cm⁻¹ at most, so the highest frequency is still the 857 of one that isn't polar."]}, "run_times": {"this_calculation": ["Our DFT code, B3LYP DFPT Γ-point phonons with their ground state (80 atoms, 2×2×2 k-mesh): 2.1 h on 32 vCPUs (AMD EPYC).", "Our DFT code, r²SCAN DFPT Γ-point phonons with their ground state, 2 runs (80 atoms): 1.9 min (2×2×2 k-mesh) and 2.9 min (3×3×3 k-mesh) on 16 vCPUs.", "Our DFT code, B3LYP single point (80 atoms, 2×2×2 k-mesh): 45 s on 16 vCPUs (AMD EPYC).", "Our DFT code, B3LYP DFPT permittivity and Born charges with their ground state (80 atoms, 2×2×2 k-mesh): 17 min on 32 vCPUs (Intel Xeon).", "Together these used 78 vCPU-hours."]}}